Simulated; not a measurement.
{"formula": "La4Ni2Pd", "space_group": "Cc", "property": "plasma frequency and Fermi velocity", "method": {"name": "r²SCAN", "program": "The DFT code and BoltzTraP2 26.3.1", "known_error": "In our tests on 28 metals, its plasma frequencies missed the measured ones by 13% in the median and were mostly too high, most of all in the magnets Fe and FeSn, at 1.7 and 2.6 times the measured."}, "notes": ["BoltzTraP2 interpolated the bands from 3679 irreducible k-points. The sums over the Fermi surface are at 300 K, without spin–orbit coupling. The plasma frequency is Drude's, unscreened. All electrons are taken to have one mean free path λ, which isn't calculated. Correlations that make electrons heavier are left out."], "values": {"plasma_frequency_eV": 1.53, "rms_fermi_velocity_1e5_m_per_s": 1.77, "resistivity_times_mean_free_path_1e-16_ohm_m2": 41.1, "lowest_plasma_frequency_eV": 1.28, "highest_plasma_frequency_eV": 1.75, "resistivity_times_mean_free_path_along_best_axis_1e-16_ohm_m2": 33.2, "resistivity_times_mean_free_path_along_worst_axis_1e-16_ohm_m2": 54.8}, "structure": {"cell": {"a": 8.667, "b": 14.329, "c": 7.212, "beta": 126.78}, "sites": [["La", "4a", 0, 0.0253, 0], ["La", "4a", 0.0231, 0.4662, 0.8333], ["La", "4a", 0.086, 0.2698, 0.1881], ["La", "4a", 0.2359, 0.1893, 0.8078], ["Ni", "4a", 0.272, 0.0878, 0.4544], ["Ni", "4a", 0.359, 0.3466, 0.1264], ["Pd", "4a", 0.2711, 0.3705, 0.6772]], "relaxed_in": "r²SCAN", "starting_structure": "a calculated one from the Alexandria database"}, "ground_state": {"method": "r²SCAN", "program": "dft", "energy_above_hull_meV_per_atom": 37, "magnetic_order": "none"}, "notes_on_the_results": {"notes": ["The plasma frequency is 1.75 eV at 6° from the normal to the bc plane, 1.52 at 6° from c and 1.28 along b, with a root mean square of 1.53. On their own k-mesh, these sums have 0.73 states per eV and atom at the Fermi level.", "The resistivity times λ is 33.2 × 10⁻¹⁶ Ω m² at 4° from the normal to the bc plane, 40.4 at 4° from c and 54.8 along b, with a harmonic mean of 41.1."]}, "run_times": {"this_property": ["r²SCAN single point with band energies, 14 runs (14 atoms, 150 k-points): from 47 s (bands at 320 k-points) to 4.0 min (bands at 736 k-points) on 16 vCPUs, summing to 27 min.", "BoltzTraP2, band interpolation and Boltzmann transport, 4 runs (14 atoms, 8 bands): from 3 s (63 irreducible k-points) to 9 s (1,243 irreducible k-points) on 4 vCPUs (AMD EPYC), summing to 19 s.", "BoltzTraP2, band interpolation and Boltzmann transport (14 atoms, 8 bands, 3,679 irreducible k-points): 31 s on 32 vCPUs (AMD EPYC).", "Together these used 7.6 vCPU-hours."]}}